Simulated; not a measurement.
{"formula": "PdSnF6", "space_group": "P-31c", "property": "infrared spectrum", "method": {"name": "r²SCAN, from the harmonic vibrations at Γ and the Born charges, with those charges from Berry phases, and with the electronic permittivity in HSE06", "program": "dft", "known_error": "In our tests of r²SCAN on 200 measured infrared and Raman lines of 41 crystals, half of the frequencies were within 1.6% and nine in ten within 7%, soft ones worst, but no intensity was compared with a measurement; none of those tests was on a magnet."}, "notes": ["In our tests HSE06's electronic permittivity was 5% below the measured one in MnO, and 7 to 25% below PBEsol+U's in four oxides.", "By symmetry, the optical modes are 3A1g + 7Eg, seen in Raman spectra alone; 4A2u + 8Eu, seen in infrared spectra alone; and 4A1u + 4A2g, seen in neither.", "Only a few kinds of bond are examined in naming a mode's motion, so it may also stretch others.", "The lines are at their harmonic, transverse frequencies. Stability away from Γ wasn't calculated. Intensities are areas, averaged over directions and for a mole of the formula as it's written. A relative one has the largest as 100, and is null where symmetry forbids the line. Brackets give the direction of the field that is absorbed. Only the main shares of the kinetic energy are given.", "The values leave out spin–orbit coupling.", "The remaining notes are on the crystal's structure and ground state.", "r²SCAN can choose the wrong magnetic order, or give one to a crystal that really has none."], "caution": "Some of these results are doubtful; see the notes after them.", "structure": {"cell": {"a": 5.083, "c": 9.83}, "sites": [["Pd", "2c", "1/3", "2/3", 0.25], ["Sn", "2b", 0, 0, 0], ["F", "12i", -0.0005, 0.3159, 0.1173]], "relaxed_in": "r²SCAN", "starting_structure": "a calculated one from the Alexandria database"}, "values": {"infrared_active_lines": 12, "strongest_line_cm-1": 531, "its_intensity_km_per_mol": 579, "total_intensity_km_per_mol": 1956, "highest_polar_longitudinal_frequency_cm-1": 626, "lines": [{"frequency_cm-1": 80, "symmetry": "Eu (⊥ c)", "relative_intensity": 1, "raman_active": false, "kinetic_energy": "F 54%, Sn 46%"}, {"frequency_cm-1": 84, "symmetry": "Eg", "relative_intensity": null, "raman_active": true, "kinetic_energy": "F 57%, Pd 43%"}, {"frequency_cm-1": 114, "symmetry": "A2g", "relative_intensity": null, "raman_active": false, "kinetic_energy": "Pd 62%, F 38%"}, {"frequency_cm-1": 115, "symmetry": "A1u", "relative_intensity": null, "raman_active": false, "kinetic_energy": "Sn 51%, F 49%"}, {"frequency_cm-1": 136, "symmetry": "Eg", "relative_intensity": null, "raman_active": true, "kinetic_energy": "F 98%"}, {"frequency_cm-1": 142, "symmetry": "Eu (⊥ c)", "relative_intensity": 11, "raman_active": false, "kinetic_energy": "F 68%, Pd 21%"}, {"frequency_cm-1": 156, "symmetry": "A2u (∥ c)", "relative_intensity": 8, "raman_active": false, "kinetic_energy": "F 53%, Pd 42%"}, {"frequency_cm-1": 161, "symmetry": "Eu (⊥ c)", "relative_intensity": 0, "raman_active": false, "kinetic_energy": "F 84%"}, {"frequency_cm-1": 169, "symmetry": "Eu (⊥ c)", "relative_intensity": 1, "raman_active": false, "kinetic_energy": "F 43%, Sn 31%, Pd 25%"}, {"frequency_cm-1": 170, "symmetry": "Eg", "relative_intensity": null, "raman_active": true, "kinetic_energy": "F 60%, Pd 40%"}, {"frequency_cm-1": 192, "symmetry": "A2u (∥ c)", "relative_intensity": 24, "raman_active": false, "kinetic_energy": "F 70%, Sn 30%"}, {"frequency_cm-1": 207, "symmetry": "A2g", "relative_intensity": null, "raman_active": false, "kinetic_energy": "F 93%"}, {"frequency_cm-1": 218, "symmetry": "A1g", "relative_intensity": null, "raman_active": true, "kinetic_energy": "F 100%"}, {"frequency_cm-1": 253, "symmetry": "A1u", "relative_intensity": null, "raman_active": false, "kinetic_energy": "F 79%, Sn 21%"}, {"frequency_cm-1": 281, "symmetry": "Eu (⊥ c)", "relative_intensity": 29, "raman_active": false, "kinetic_energy": "F 82%, Sn 18%"}, {"frequency_cm-1": 282, "symmetry": "A1g", "relative_intensity": null, "raman_active": true, "kinetic_energy": "F 100%"}, {"frequency_cm-1": 284, "symmetry": "Eg", "relative_intensity": null, "raman_active": true, "kinetic_energy": "F 100%"}, {"frequency_cm-1": 293, "symmetry": "A1u", "relative_intensity": null, "raman_active": false, "kinetic_energy": "F 91%"}, {"frequency_cm-1": 300, "symmetry": "A2u (∥ c)", "relative_intensity": 7, "raman_active": false, "kinetic_energy": "F 61%, Pd 26%"}, {"frequency_cm-1": 300, "symmetry": "A2g", "relative_intensity": null, "raman_active": false, "kinetic_energy": "F 72%, Pd 28%"}, {"frequency_cm-1": 303, "symmetry": "Eg", "relative_intensity": null, "raman_active": true, "kinetic_energy": "F 85%"}, {"frequency_cm-1": 304, "symmetry": "Eu (⊥ c)", "relative_intensity": 32, "raman_active": false, "kinetic_energy": "F 66%, Pd 18%, Sn 16%"}, {"frequency_cm-1": 457, "symmetry": "Eg", "relative_intensity": null, "raman_active": true, "kinetic_energy": "F 99%", "motion": "stretches Sn–F"}, {"frequency_cm-1": 463, "symmetry": "Eg", "relative_intensity": null, "raman_active": true, "kinetic_energy": "F 100%", "motion": "stretches Sn–F"}, {"frequency_cm-1": 531, "symmetry": "Eu (⊥ c)", "relative_intensity": 100, "raman_active": false, "kinetic_energy": "F 85%, Sn 15%", "motion": "stretches Sn–F"}, {"frequency_cm-1": 533, "symmetry": "A2u (∥ c)", "relative_intensity": 91, "raman_active": false, "kinetic_energy": "F 82%, Sn 18%", "motion": "stretches Sn–F"}, {"frequency_cm-1": 536, "symmetry": "Eu (⊥ c)", "relative_intensity": 34, "raman_active": false, "kinetic_energy": "F 84%, Sn 16%", "motion": "stretches Sn–F"}, {"frequency_cm-1": 582, "symmetry": "A2g", "relative_intensity": null, "raman_active": false, "kinetic_energy": "F 97%", "motion": "stretches Sn–F"}, {"frequency_cm-1": 586, "symmetry": "A1g", "relative_intensity": null, "raman_active": true, "kinetic_energy": "F 100%", "motion": "stretches Sn–F"}, {"frequency_cm-1": 618, "symmetry": "A1u", "relative_intensity": null, "raman_active": false, "kinetic_energy": "F 81%, Sn 19%", "motion": "stretches Sn–F"}]}, "ground_state": {"method": "r²SCAN", "program": "dft", "energy_above_hull_meV_per_atom": 6, "magnetic_order": "antiferromagnetic"}, "notes_on_the_results": {"notes": ["The second strongest line, at 533 cm⁻¹, is 91% as strong as the strongest, so a small error could make them change places.", "The Born charges, as means over directions and each element's atoms, are 2.41 for Pd, 4.07 for Sn and −1.08 for F. A line's dipole needn't follow from the mean Born charges, since their principal values run from −1.89 to −0.65 for F.", "The remaining notes are on the crystal's structure and ground state.", "The crystal lies 6 meV per atom above another structure of this formula, one built by analogy with a form of NiSnF₆, in space group R-3.", "Without a U, the gap in r²SCAN of a compound with moments on an open d shell can be several times too narrow."]}, "run_times": {"this_property": ["r²SCAN finite-difference Γ-point phonons with their ground state (16 atoms, 75 k-points, spin-polarised): 3.9 min on 16 vCPUs (Intel Xeon).", "r²SCAN single point with Berry-phase polarisation (16 atoms, 108 k-points, spin-polarised): 42 s on 4 vCPUs (Intel Xeon).", "r²SCAN single point with Berry-phase polarisation, 8 runs (16 atoms, 108 k-points, spin-polarised): 18 to 52 s each on 16 vCPUs (Intel Xeon), summing to 4.0 min.", "HSE06 single point (16 atoms, 32 k-points, spin-polarised): 39 s on 16 vCPUs (Intel Xeon).", "HSE06 DFPT permittivity and Born charges with their ground state (16 atoms, 32 k-points, further k-points of its own for the field's response, spin-polarised): 3.1 min on 32 vCPUs (Intel Xeon).", "Together these used 4.0 vCPU-hours."]}}